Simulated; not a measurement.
{"formula": "CeVSbO6", "space_group": "P-31c", "property": "Mössbauer parameters", "of": {"nucleus": "121Sb"}, "method": {"name": "r²SCAN", "program": "dft", "known_error": "In our tests its isomer shifts missed 16 measured ones by 0.5 mm/s on average, and its quadrupole couplings missed 83 measured ones of various elements, three of them Sb's, by 10% in the median."}, "notes": ["The parameters are for atoms at rest. Velocities are for the γ ray of 37.13 keV. They are calculated without the U, on the structure and in the magnetic order that r²SCAN+U gave. The coupling is eQVzz, for the ground level's tabulated quadrupole moment Q of −543 mb (Stone, IAEA, INDC(NDS)-0833, 2021).", "The hyperfine field rests on the calculated magnetic order, leaves out its orbital and dipolar parts, and isn't given as a value. At Sb in Pd₂MnSb it was 15% too large (Phys. Rev. C 13, OSTI 7362589).", "The isomer shift is against InSb, from the density at the nucleus by a straight line that is fitted to the measured shifts of 16 sites. In our tests that line put InSb itself at +0.47 mm/s, and not at zero. How well it ranks similar crystals hasn't been tested.", "Spin–orbit coupling is left out, which can move the gradients at and beside Ce and Sb. In our tests it moved some heavy elements' by next to nothing, and Bi's in Bi₂Se₃ by over half.", "The gradients are those of the magnetic state, whose order, uneven filling of the orbitals or slight distortion can give a site a gradient or an asymmetry that the structure's symmetry forbids.", "The remaining notes are on the crystal's structure and ground state.", "r²SCAN leaves the 4f electron of trivalent Ce at the Fermi level, which can make an insulator a metal. A partly filled 4f shell has several states in r²SCAN, and a calculation can end in one that is up to 0.1 eV per atom above the lowest.", "In our tests on oxides, the gap in r²SCAN with a U missed measured ones by 0.5 eV on average, and was about as often too wide as too narrow.", "r²SCAN+U can choose the wrong magnetic order, or give one to a crystal that really has none."], "caution": "The crystal's structure or ground state is in some doubt; see the notes after the results.", "structure": {"cell": {"a": 5.198, "c": 9.797}, "sites": [["Ce", "2b", 0, 0, 0], ["V", "2c", "1/3", "2/3", 0.25], ["Sb", "2d", "2/3", "1/3", 0.25], ["O", "12i", 0.0017, 0.3578, 0.6397]], "relaxed_in": "r²SCAN+U (U = 1 eV on V)", "starting_structure": "a calculated one from the Alexandria database"}, "values": {"sites": {"Sb": {"isomer_shift_mm_per_s": 7.69, "quadrupole_coupling_mm_per_s": -1.4, "Vzz_1e21_V_per_m2": 3.19, "asymmetry": 0, "Vzz_axis": "along c", "contact_hyperfine_field_T": null}}}, "ground_state": {"method": "r²SCAN+U", "program": "dft", "energy_above_hull_meV_per_atom": 64, "magnetic_order": "ferromagnetic"}, "notes_on_the_results": {"notes": ["At Sb the calculation gives a contact hyperfine field of +51.0 T, counted as positive along the crystal's net spin moment.", "By Löwdin's projections, Sb's valence shell holds 1.00 s and 1.77 p electrons, of which the p orbital along the axis of Vzz holds 0.58 electrons, and the two across it 0.60 each on average. These counts move charge from anions to cations, so they compare only between sites with like neighbours, and to about 0.03 electron. In our tests an imbalance of under 0.2 electron followed the gradient poorly. In a few test crystals an s electron was worth about −19 mm/s of shift, and a p electron +1.", "The remaining notes are on the crystal's structure and ground state.", "The electrons with a U may settle in several states, and this is the lowest that a search found in this cell."]}, "run_times": {"this_property": ["r²SCAN single point (18 atoms, 48 k-points, spin-polarised): 52 s on 4 vCPUs (Intel Xeon).", "r²SCAN single point, 2 runs (18 atoms, 500 k-points, spin-polarised): 39 to 64 s each on 16 vCPUs (AMD EPYC).", "r²SCAN single point with electric field gradients, 2 runs (18 atoms, spin-polarised): 41 s (500 k-points) and 2.3 min (1,008 k-points) on 16 vCPUs.", "Together these used 79 vCPU-minutes."]}}